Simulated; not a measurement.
{"series": "Al(MeCp)I2* → AlI2* + (MeCp)* (MeCp is methylcyclopentadienyl, C6H7), on the clean faces of conductors", "what_changes": "the face", "about": "These values are gathered from the members' own records, and the series may have further members that aren't given here. A pair of members is compared in the methods that have both. The methods disagree on it if two put it in opposite orders, each by more than any stated margin, and it's otherwise too close to tell if one is within that margin. Signs are counted likewise. A percentage is null where the mean size is within the margin. Agreement between methods doesn't show that they're right.", "quantities": [{"quantity": "the reaction's energy, in eV", "methods_and_checks": ["Plane-wave PAW DFT. rev-vdW-DF2 made the structures and vibrations, from starts that learned potentials proposed, and r²SCAN+rVV10, optB88-vdW and RPBE are single points on those structures. optB88-vdW is close kin to rev-vdW-DF2, so their agreement shows little, and RPBE has no dispersion, so it binds large fragments too weakly. A star marks what is adsorbed. Each fragment is alone in its cell on a clean face, where a film that grows is crowded and rough. Energies are electronic, with no zero-point energy unless they say so. Against 9 binding energies of H, O and small molecules on Ru, Rh and Ir, derived from measurements, the mean absolute error was 0.33 eV (29% of the mean size) in rev-vdW-DF2, 0.49 (43%) in r²SCAN+rVV10, 0.33 (29%) in optB88-vdW and 0.29 (25%) in RPBE. In rev-vdW-DF2, all of them were too strong. RPBE's error is mostly that of NH₃ and two alkanes, which it binds too weakly or not at all. In rev-vdW-DF2, 7 differences between them of over 0.2 eV (0.61 on average) were 25% off, and 100% had the right sign. So rev-vdW-DF2 missed our pass mark (0.2 eV and 25%, with differences under 50% off and 85% right in sign). Trends between faces are barely tested. No measured case had a halogen, a precursor or a large ligand, or was on Mo or a compound. In all 26 whole reactions that were checked against tabulated enthalpies (of metal halides, carbonyls and RuO₄), all four methods put the way from the gaseous precursor to the film too far uphill, by a mean 1.6 to 1.9 eV a molecule (47% to 57% of the mean size). Their spread doesn't show this error, and how it's shared among the steps is unknown."], "members": [{"member": "Al₃Sc(111)", "rev-vdW-DF2": -0.37, "r²SCAN+rVV10": -0.33, "optB88-vdW": -0.31, "RPBE": -0.38}, {"member": "D0₂₃-ZrAl₃(110)", "rev-vdW-DF2": -0.1, "r²SCAN+rVV10": -0.12, "optB88-vdW": -0.1, "RPBE": -0.37}], "agreement": {"margin": 0.05, "all methods but RPBE": {"on_each_member's_sign": {"agree": 2, "disagree": 0}, "on_each_pair's_order": {"agree": 1, "disagree": 0}}, "all methods": {"on_each_member's_sign": {"agree": 2, "disagree": 0}, "on_each_pair's_order": {"agree": 0, "disagree": 0, "too_close_to_tell": 1}}, "r²SCAN+rVV10 against rev-vdW-DF2": {"on_each_member's_sign": {"agree": 2, "disagree": 0}, "on_each_pair's_order": {"agree": 1, "disagree": 0}, "mean_difference": 0.01, "mean_absolute_difference_as_percent_of_the_mean_size": 12.8, "mean_absolute_difference_in_changes_between_members_as_percent_of_their_mean_size": 22.2}, "optB88-vdW against rev-vdW-DF2": {"on_each_member's_sign": {"agree": 2, "disagree": 0}, "on_each_pair's_order": {"agree": 1, "disagree": 0}, "mean_difference": 0.03, "mean_absolute_difference_as_percent_of_the_mean_size": 12.8, "mean_absolute_difference_in_changes_between_members_as_percent_of_their_mean_size": 22.2}, "RPBE against rev-vdW-DF2": {"on_each_member's_sign": {"agree": 2, "disagree": 0}, "on_each_pair's_order": {"agree": 0, "disagree": 0, "too_close_to_tell": 1}, "mean_difference": -0.14, "mean_absolute_difference_as_percent_of_the_mean_size": 59.6, "mean_absolute_difference_in_changes_between_members_as_percent_of_their_mean_size": 96.3}}}, {"quantity": "the barrier, as the rise from the reactants to the highest of them, the top and the products, in eV", "methods_and_checks": ["Plane-wave PAW DFT. rev-vdW-DF2 made the structures and vibrations, from starts that learned potentials proposed, and r²SCAN+rVV10, optB88-vdW and RPBE are single points on those structures. optB88-vdW is close kin to rev-vdW-DF2, so their agreement shows little, and RPBE has no dispersion, so it binds large fragments too weakly. A star marks what is adsorbed. Each fragment is alone in its cell on a clean face, where a film that grows is crowded and rough. Energies are electronic, with no zero-point energy unless they say so. Against 15 barriers of small molecules on Ru, Rh, Ir and NiAl, derived from measurements (three are those of functionals that match molecular beams, one of them RPBE), the mean absolute error was 0.41 eV (46% of the mean size) in rev-vdW-DF2, 0.50 (55%) in r²SCAN+rVV10, 0.35 (39%) in optB88-vdW and 0.16 (18%) in RPBE. On average rev-vdW-DF2 put the 7 from the gas 0.56 eV (77%) too low, the 5 splittings on the surface 0.29 eV (31%) too low and the 3 recombinations 0.28 eV (22%) too high. In rev-vdW-DF2, 29 differences between them of over 0.2 eV (0.87 on average) were 58% off, and 86% had the right sign. So rev-vdW-DF2 missed our pass mark (0.2 eV and 25%, with differences under 50% off and 85% right in sign). RPBE met it. Trends between faces are barely tested. No measured case had a halogen, a precursor or a large ligand, or was on Mo or a silicide. In all 26 whole reactions that were checked against tabulated enthalpies (of metal halides, carbonyls and RuO₄), all four methods put the way from the gaseous precursor to the film too far uphill, by a mean 1.6 to 1.9 eV a molecule (47% to 57% of the mean size). Their spread doesn't show this error, and how it's shared among the steps is unknown."], "members": [{"member": "Al₃Sc(111)", "rev-vdW-DF2": 0.2, "r²SCAN+rVV10": 0.16, "optB88-vdW": 0.2, "RPBE": 0.14}, {"member": "D0₂₃-ZrAl₃(110)", "rev-vdW-DF2": 0.17, "r²SCAN+rVV10": 0.2, "optB88-vdW": 0.19, "RPBE": 0.2}], "agreement": {"margin": 0.05, "all methods but RPBE": {"on_each_member's_sign": {"agree": 2, "disagree": 0}, "on_each_pair's_order": {"agree": 0, "disagree": 0, "too_close_to_tell": 1}}, "all methods": {"on_each_member's_sign": {"agree": 2, "disagree": 0}, "on_each_pair's_order": {"agree": 0, "disagree": 0, "too_close_to_tell": 1}}, "r²SCAN+rVV10 against rev-vdW-DF2": {"on_each_member's_sign": {"agree": 2, "disagree": 0}, "on_each_pair's_order": {"agree": 0, "disagree": 0, "too_close_to_tell": 1}, "mean_difference": -0.005, "mean_absolute_difference_as_percent_of_the_mean_size": 18.9, "mean_absolute_difference_in_changes_between_members_as_percent_of_their_mean_size": null}, "optB88-vdW against rev-vdW-DF2": {"on_each_member's_sign": {"agree": 2, "disagree": 0}, "on_each_pair's_order": {"agree": 0, "disagree": 0, "too_close_to_tell": 1}, "mean_difference": 0.01, "mean_absolute_difference_as_percent_of_the_mean_size": 5.4, "mean_absolute_difference_in_changes_between_members_as_percent_of_their_mean_size": null}, "RPBE against rev-vdW-DF2": {"on_each_member's_sign": {"agree": 2, "disagree": 0}, "on_each_pair's_order": {"agree": 0, "disagree": 0, "too_close_to_tell": 1}, "mean_difference": -0.015, "mean_absolute_difference_as_percent_of_the_mean_size": 24.3, "mean_absolute_difference_in_changes_between_members_as_percent_of_their_mean_size": null}}}]}